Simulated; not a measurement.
{"formula": "HfSnSi2O7", "space_group": "C2", "property": "point defect", "of": {"defect": "In on Sn's site"}, "method": {"name": "HSE06 supercell at one k-point, with the atoms held where r²SCAN left them after a search in PBEsol, and corrected for its size", "program": "VASP 6.6.1, with our DFT code for the band gap and the permittivities, and pydefect 0.10.1 for the correction"}, "notes": ["Charges from +1 to −1 were calculated, in a supercell of 88 atoms whose images lie 10.6 Å apart. There, at one mean-value k-point, away from Γ, VASP relaxed nine defect structures with PBEsol, and then, with r²SCAN, the best at each charge that the defect held. A relaxation stops, often at its first step in the second functional, once it is predicted to gain under 4 meV more in the first or 8 meV in the second, and that gain is counted. One that runs out of steps may have up to 50 meV left. The size correction (after Kumagai and Oba) uses a static permittivity of 11 to 68 by axis.", "Only the nearest neighbours are listed, so longer bonds may be left out.", "The remaining notes are on the crystal's structure and ground state.", "The gap in r²SCAN is typically 20 to 30% too narrow, by our tests."], "caution": "Some of these results are doubtful; see the notes after them.", "values": {"host_band_gap_eV": 4.16, "stable_charges": [1, -1], "transition_levels": [{"charges": "+1/-1", "above_valence_band_eV": 2.28, "below_conduction_band_eV": 1.88}]}, "structure": {"cell": {"a": 7.013, "b": 8.667, "c": 4.661, "beta": 100.49}, "sites": [["Hf", "2a", 0, 0, 0], ["Sn", "2a", 0, 0.3931, 0], ["Si", "4c", 0.2111, 0.6812, 0.428], ["O", "2b", 0, 0.6268, 0.5], ["O", "4c", 0.1373, 0.1926, 0.2632], ["O", "4c", 0.1808, 0.8404, 0.2381], ["O", "4c", 0.2081, 0.0447, 0.7575]], "relaxed_in": "r²SCAN", "starting_structure": "a calculated one from the Open Quantum Materials Database"}, "ground_state": {"method": "r²SCAN", "program": "our DFT code", "energy_above_hull_meV_per_atom": 97, "magnetic_order": "none"}, "notes_on_the_results": {"notes": ["VASP then ran HSE06 on three of the defect's structures and on the perfect cell, with the atoms held. Those are the states that were stable in r²SCAN or might become so, and the hybrid hasn't tested any other charge. The valence-band top is the perfect cell's highest level, moved by r²SCAN's step from its k-point to the true top, and the gap of 4.2 eV is HSE06's by our DFT code. These values leave out spin–orbit coupling, which narrows the ground state's gap by 0.04 eV.", "As the Fermi level rises through the gap, the defect's charge goes from +1 to −1. (+1/−1) lies 2.28 eV above the valence-band top and 1.88 eV below the conduction-band bottom. It takes more than one electron at once (negative U), and there the charge 0 lies 0.15 eV higher.", "Counting from the valence-band top, the study from r²SCAN's energies, in the same gap, has (+1/−1) at 2.30 eV.", "At a charge of −1, it has 6 O at 2.43 to 2.91 Å, where Sn had 6 O at 2.24 to 2.71 Å. At a charge of +1, it has 5 O at 2.13 to 2.27 Å, where Sn had 6 O at 2.24 to 2.71 Å (of which 1 O is now 3.06 Å away), and lies 0.3 Å off the site.", "HSE06 often makes so wide a gap too narrow, by a few tenths of an eV or, in the widest, by over 2 eV, so levels may lie further from one edge or both than is given, and one just inside the true gap may be missed."], "on_the_method": {"known_error": "Twenty donors' levels were 0.13 eV from measured ones on average, but the eight deeper than 0.1 eV were 0.3 off and the worst 1.2."}}, "run_times": {"this_property": ["Our DFT code, r²SCAN single point (11 atoms, 75 k-points): 14 s on 4 vCPUs (Intel Xeon).", "Our DFT code, HSE06 single point (11 atoms, 36 k-points): 23 s on 16 vCPUs (AMD EPYC).", "Our DFT code, r²SCAN single point with band energies (11 atoms, 196 k-points, bands at 4 k-points): 20 s on 4 vCPUs (Intel Xeon).", "Our DFT code, r²SCAN DFPT Γ-point phonons, permittivity and Born charges with their ground state (11 atoms, 75 k-points, further k-points of its own for the field's response): 23 s on 16 vCPUs (AMD EPYC).", "pydefect, finite-size charge corrections, 10 runs: 2 to 4 s each on 4 vCPUs (AMD EPYC), summing to 25 s.", "Its runs, timed or not, include those on the perfect crystal, and the semilocal search for the defect's structures."]}}